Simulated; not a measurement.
{"formula": "CuGeIrS4", "space_group": "Imma", "property": "electronic permittivity and Born charges", "method": {"name": "HSE06 perturbation theory, with the ions held, on the structure from r²SCAN", "program": "dft", "known_error": "In our tests of HSE06 on 19 crystals without moments, the electronic permittivity was typically 2% from the measured one, and at worst 35% too low."}, "notes": ["The indices and the reflectance, at normal incidence, hold well below the gap and above the vibrations, and the polarisability is by Clausius and Mossotti's relation. A single permittivity is a mean over directions, and the single index and the reflectance follow from the mean electronic permittivity. The principal indices are listed lowest first, and the birefringence is their spread.", "Tensors have x along a and y in the plane of a and b, and a Born tensor is that of the atom at its site's listed position, with a row for each direction of the field. An element's sites are numbered in the structure's order.", "The structure's stability wasn't tested in HSE06.", "The values leave out spin–orbit coupling.", "The remaining notes are on the crystal's structure and ground state.", "r²SCAN puts Cu's and Ag's filled d levels too high, so such a compound's gap is typically 0.6 to 1.1 eV too narrow, and can close."], "caution": "Some of these results are doubtful; see the notes after them.", "values": {"electronic_permittivity": 9.44, "refractive_index": 3.07, "principal_refractive_indices": [2.991, 3.085, 3.138], "birefringence": 0.147, "reflectance_below_the_gap": 0.259, "electronic_polarisability_Å3_per_formula_unit": 21.4, "electronic_permittivity_tensor": [[8.95, 0, 0], [0, 9.85, 0], [0, 0, 9.52]], "born_charges_e": [{"site": "Cu", "mean": 0.47, "tensor": [[0.57, 0, 0], [0, 0.35, 0], [0, 0, 0.48]]}, {"site": "Ge", "mean": 3.91, "tensor": [[4.88, 0, 1.33], [0, 3.45, 0], [1.53, 0, 3.39]]}, {"site": "Ir", "mean": -0.47, "tensor": [[-0.66, 0, 0], [0, 0.43, -0.29], [0, -0.41, -1.18]]}, {"site": "S1", "mean": -1.34, "tensor": [[-1.77, 0, 0], [0, -1.25, 0.04], [0, 0.13, -0.98]]}, {"site": "S2", "mean": -0.62, "tensor": [[-0.63, 0, -0.07], [0, -0.86, 0], [-0.19, 0, -0.36]]}]}, "structure": {"cell": {"a": 6.984, "b": 7.114, "c": 9.802}, "sites": [["Cu", "4e", 0, 0.25, 0.6214], ["Ge", "4c", 0.25, 0.25, 0.25], ["Ir", "4a", 0, 0, 0], ["S", "8h", 0, 0.0109, 0.2407], ["S", "8i", 0.2246, 0.25, 0.0076]], "relaxed_in": "r²SCAN", "starting_structure": "a guess, made by putting other elements into another crystal's structure, and relaxing or resizing it with learned potentials"}, "ground_state": {"method": "r²SCAN", "program": "dft", "energy_above_hull_meV_per_atom": 0, "magnetic_order": "none"}, "notes_on_the_results": {"notes": ["Those differ slightly, which adds to the error of any difference between the runs, and can by itself fail a check.", "The field's first k-mesh was too coarse, so HSE06's response is from a finer one.", "Where the gap without exact exchange is narrow or closed, as it is here, HSE06's electronic permittivity can be far off."]}, "run_times": {"this_property": ["HSE06 single point (14 atoms, 45 k-points): 18 s on 16 vCPUs (AMD EPYC).", "HSE06 DFPT permittivity and Born charges with their ground state (14 atoms, 45 k-points): 13 min on 32 vCPUs (AMD EPYC).", "r²SCAN DFPT permittivity and Born charges with their ground state (14 atoms, 45 k-points): 1.8 min on 16 vCPUs (AMD EPYC).", "r²SCAN DFPT permittivity and Born charges with their ground state (14 atoms, 5×5×5 k-mesh, further k-points of its own for the field's response): 79 s on 16 vCPUs (AMD EPYC).", "HSE06 DFPT permittivity and Born charges with their ground state (14 atoms, 5×5×5 k-mesh, further k-points of its own for the field's response): 2.7 min on 32 vCPUs (AMD EPYC).", "Together these used 9.4 vCPU-hours."]}}